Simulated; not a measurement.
{"title": "On ScF₃(100) at its sixfold site, one Sc atom takes 2 py", "sort": "ligand addition", "process": "A model of a step in thermal atomic layer etching. Materials and reagents are varied systematically, so this pair needn't be a known or workable etch.", "surface": "ScF₃(100) at its sixfold site. The reacting atom is one of the top Sc atoms, chosen for its bonds to F. It starts with 6 F as neighbours, of which 1 F is terminal.", "notation": "Each energy is that of its equation's right side less the left, so it's negative where energy is released. What isn't in square brackets is a gas. py is pyridine.", "series": [{"series": "On fluorides and fluorinated surfaces, a metal atom takes 2 py", "what_changes": "the surface", "here": "ScF₃(100) at its sixfold site"}, {"series": "On ScF₃(100) at its sixfold site, one Sc atom takes 2 of a neutral base", "what_changes": "the ligand", "here": "py"}, {"series": "On ScF₃(100) at its sixfold site, one Sc atom takes one py after another", "what_changes": "their number", "here": 2}], "method": {"slab": "The slab was cut from the crystal, at r²SCAN+rVV10's lattice, as a stoichiometric and nonpolar one whose ending the learned potential PET-MAD chose. Both its sides were relaxed in r²SCAN+rVV10 before its lowest atoms were held. For this record DFT relaxed all but the 35 held atoms of the slab's 120 (Sc₃₀F₉₀), in a periodic cell of 12.72 by 12.72 Å at 90° (1.62 nm²) that is 32.5 Å high.", "dft": "Plane-wave PAW DFT in our DFT code, with a cutoff of 570 eV (around which the plane waves fade out), the Γ point alone, Gaussian smearing of 0.02 eV and a dipole correction. Each gas is one molecule in a box, at the same cutoff. Structures were converged on r²SCAN+rVV10's own forces, to 0.03 eV/Å unless a doubt says otherwise, by our optimiser, in which a learned potential only chooses the next point. Each energy is then a single point with a search for lower electronic states, magnetic ones included. The values in HSE06-D3(BJ), rev-vdW-DF2, RPBE and ωB97M-V are such single points on r²SCAN+rVV10's structures, and not those methods' own minima or saddles. RPBE has no dispersion term, so can put a state that dispersion binds, as it does a large adsorbed molecule, far too high.", "search": "Each changed surface was searched with the potential PET-MAD-S 1.6, learned from r²SCAN without spin, with D3(BJ) added, in 192 to 672 relaxations from random starts, short hot dynamics, ligands placed anew and hops of anions. Only forms in which every ligand is whole and bonded to the reacting atom, and no other metal atom has moved by over 1.6 Å, were counted. Those counts include a deeper search, from new starts and with more moves of anions, for the surface with 2 py on its Sc atom and the surface without its Sc atom and 3 F. The vacancy was also searched without the limit on moves, which gained 0.1 eV at most. Molecules' shapes and spins were searched with the learned potential OrbMol-v2. DFT relaxed the lowest one or few of each, and its own lowest is given. A lower form may exist.", "crystal": "The bulk crystal is ScF₃ in the space group Pm-3m, relaxed in r²SCAN+rVV10, with a 5×5×5 mesh of k-points."}, "known_errors": ["This sort of step hasn't been checked against measurements on surfaces.", "A search with twice the effort and another seed led DFT to a form of one of the changed surfaces over 0.1 eV lower in 11 of 46 repeated cases (by up to 1.33 eV). Those repeats were made without any deeper search. On halides, slabs with 1.5 to 2.1 times the atoms changed 12 cases' energies by 0.076 eV on average (2.1% of their mean size), and by at most 0.22. VASP, on the same structures and where it found the same total moments, changed 26 cases' energies by 0.035 eV on average (1.3% of their mean size), and by at most 0.18. A finer k-mesh changed 24 cases' energies by 0.007 eV on average (0.2% of their mean size), and by at most 0.08.", "With two or more ligands on the atom, one search alone can miss a far lower form. ", "Molecules and crystals passed our check of the changes between like cases, against measured or tabulated enthalpies, which include the vibrations that these energies lack. r²SCAN+rVV10's mean errors, with their shares of the enthalpies' mean size, were 0.17 eV (5%) for 19 sublimations of halides, 0.10 eV (9%) for 13 gaseous dimers and adducts, 0.31 eV (33%) for 9 gas reactions that each exchange two to four F for Cl (half of it from InF₃ alone) and 0.33 eV (35%) for 4 reactions that form gaseous acetylacetonates. In the first two groups its values mostly lie above the enthalpies. On r²SCAN+rVV10's structures the four shares were 4, 8, 50 and 52% in HSE06-D3(BJ); 11, 10, 39 and 46% in rev-vdW-DF2; 43, 42, 41 and 53% in RPBE; 4, 5, 35 and 24% in ωB97M-V.", "Energies are electronic ones, extrapolated to no smearing, with no zero-point, thermal or entropy terms and no spin–orbit coupling. They hold for this slab and coverage, and the slab's size wasn't varied for this case.", "These are differences between minima. No barrier was calculated, nor any decomposition of the ligands, and each gas is the one written molecule, though some would condense or form larger ones."], "doubts": ["Some of these results are doubtful; see the notes after them."], "values": [{"quantity": "energy to take up the last ligand", "definition": "[the surface with 1 py on its Sc atom] + pyridine → [the surface with 2 py on its Sc atom]", "eV": {"r²SCAN+rVV10": -1.29, "HSE06-D3(BJ)": -1.2, "rev-vdW-DF2": -1.04, "RPBE": 0.11, "ωB97M-V": -1.28}, "agreement": "The 4 methods with dispersion agree on the sign, and span 0.25 eV, or 19% of r²SCAN+rVV10's value. RPBE, without dispersion, has the opposite sign to r²SCAN+rVV10."}, {"quantity": "energy for the atom to leave with its ligands", "definition": "[the surface with 2 py on its Sc atom] → [the surface without its Sc atom and 3 F] + ScF₃(py)₂", "eV": {"r²SCAN+rVV10": 4.61, "HSE06-D3(BJ)": 5.03, "rev-vdW-DF2": 4.11, "RPBE": 2.4, "ωB97M-V": 4.67}, "agreement": "The 4 methods with dispersion agree on the sign, and span 0.92 eV, or 20% of r²SCAN+rVV10's value. RPBE, without dispersion, has the same sign as r²SCAN+rVV10."}, {"quantity": "energy for the atom to leave as its plain halide", "definition": "[the starting surface] → [the surface without its Sc atom and 3 F] + ScF₃", "eV": {"r²SCAN+rVV10": 4.58, "HSE06-D3(BJ)": 5.08, "rev-vdW-DF2": 4.35, "RPBE": 4.2, "ωB97M-V": 4.59}, "agreement": "The 4 methods with dispersion agree on the sign, and span 0.73 eV, or 16% of r²SCAN+rVV10's value. RPBE, without dispersion, has the same sign as r²SCAN+rVV10."}, {"quantity": "energy of the whole removal from this site", "definition": "[the starting surface] + 2 pyridine → [the surface without its Sc atom and 3 F] + ScF₃(py)₂", "eV": {"r²SCAN+rVV10": 1.85, "HSE06-D3(BJ)": 2.46, "rev-vdW-DF2": 1.84, "RPBE": 2.33, "ωB97M-V": 1.91}, "agreement": "The 4 methods with dispersion agree on the sign, and span 0.62 eV, or 34% of r²SCAN+rVV10's value. RPBE, without dispersion, has the same sign as r²SCAN+rVV10."}, {"quantity": "energy of the whole removal from the bulk crystal", "definition": "[one Sc atom's share of the bulk crystal] + 2 pyridine → ScF₃(py)₂", "eV": {"r²SCAN+rVV10": 1.04, "HSE06-D3(BJ)": 1.08, "rev-vdW-DF2": 0.77, "RPBE": 0.61, "ωB97M-V": 1.1}, "agreement": "The 4 methods with dispersion agree on the sign, and span 0.33 eV, or 32% of r²SCAN+rVV10's value. RPBE, without dispersion, has the same sign as r²SCAN+rVV10."}], "notes": ["In the search for the surface with 1 py on its Sc atom, the learned potential met a form 0.49 eV below its own lowest, in which a ligand was no longer bonded to the reacting atom, and which DFT didn't calculate. That form was passed over, so the state may be metastable.", "With 1 py, 1 of the surface's own F has gone to a new site, and that state's energy includes this, on which the methods can differ much.", "In the search for the surface with 2 py on its Sc atom, the learned potential met a form 0.58 eV below its own lowest, in which a ligand was no longer bonded to the reacting atom, and which DFT didn't calculate. That form was passed over, so the state may be metastable.", "With 2 py, 1 of the surface's own F has gone to a new site, and that state's energy includes this, on which the methods can differ much."], "states": {"about": "All of these are r²SCAN+rVV10's, unless a key names another method. An atom's number is its place in the cell, and a bonded neighbour is any atom within about 1.3 times the sum of the covalent radii. A slab's gap and edges are those of the whole thin slab at its k-points, surface states and underside included, so they aren't the material's own. Where a molecule has no bound empty level, its LUMO is a state of its box. The dipole is the whole cell's, and is positive where its positive end is on top. Numbers differ from state to state. Positions are those of the reacting atom, its ligands and their bonded neighbours, or of the atoms around a vacancy, with the vacuum along +z.", "each": [{"state": "the starting surface", "formula": "Sc₃₀F₉₀", "bonded_neighbours_Å": {"Sc30": "F115 1.83, F93 2.07, F106 2.07, F110 2.07, F92 2.07, F90 2.15"}, "bonds_that_tie_it_to_the_surface_Å": {"Sc30": [2.07, 2.07, 2.07, 2.07, 2.15]}, "bader_charges_e": {"Sc30": 2.25}, "gap_eV": {"r²SCAN+rVV10": 5.96, "HSE06-D3(BJ)": 7.66}, "band_edges_from_the_vacuum_eV": {"r²SCAN+rVV10": {"highest_filled": -10.08, "lowest_empty": -4.12}, "HSE06-D3(BJ)": {"highest_filled": -11.18, "lowest_empty": -3.52}}, "dipole_e_Å": 0.01, "positions_Å": "Sc30 0.02 -0.01 16.37; F90 0.09 -0.13 14.22; F92 -1.93 0.63 16.08; F93 -0.62 -1.97 16.28; F106 1.97 -0.67 16.30; F110 0.68 1.93 16.11; F115 -0.08 0.12 18.19"}, {"state": "the surface with 1 py on its Sc atom", "formula": "Sc₃₀C₅H₅NF₉₀", "other_starts_relaxed_by_dft_lie_higher_by_eV": [0.1, 0.11, 0.12], "bonded_neighbours_Å": {"Sc30": "F115 1.96, F90 2.01, F106 2.05, F93 2.05, F110 2.06, N121 2.29"}, "bonds_that_tie_it_to_the_surface_Å": {"Sc30": [1.96, 2.01, 2.05, 2.05, 2.06]}, "ligands'_bonds_to_metal_atoms_Å": ["py: N121–Sc30 2.29"], "rise_from_its_starting_place_Å": -0.25, "bader_charges_e": {"Sc30": 2.26, "N121": -1.36, "sum over the ligands": 0.14}, "gap_eV": {"r²SCAN+rVV10": 4.49, "HSE06-D3(BJ)": 5.37}, "dipole_e_Å": 0.77}, {"state": "the surface with 2 py on its Sc atom", "formula": "Sc₃₀C₁₀H₁₀N₂F₉₀", "other_starts_relaxed_by_dft_lie_higher_by_eV": [0.32, 0.35, 0.42], "bonded_neighbours_Å": {"Sc30": "F110 1.97, F93 2.07, F90 2.08, F106 2.11, F92 2.11, N121 2.37, N132 2.38"}, "bonds_that_tie_it_to_the_surface_Å": {"Sc30": [1.97, 2.07, 2.08, 2.11, 2.11]}, "ligands'_bonds_to_metal_atoms_Å": ["py: N121–Sc30 2.37", "py: N132–Sc30 2.38"], "rise_from_its_starting_place_Å": -0.11, "bader_charges_e": {"Sc30": 2.25, "N121": -1.33, "N132": -1.33, "sum over the ligands": 0.23}, "gap_eV": {"r²SCAN+rVV10": 4.63, "HSE06-D3(BJ)": 5.47}, "band_edges_from_the_vacuum_eV": {"r²SCAN+rVV10": {"highest_filled": -7.61, "lowest_empty": -2.98}, "HSE06-D3(BJ)": {"highest_filled": -8.05, "lowest_empty": -2.58}}, "dipole_e_Å": 1.32, "positions_Å": "Sc30 -0.02 -0.01 16.27; F90 -0.08 -0.31 14.21; F92 -1.95 0.57 15.62; F93 -0.68 -1.96 16.54; F106 1.89 -0.69 15.68; F110 0.61 1.84 16.08; N121 -1.37 0.65 18.10; C122 -2.52 -0.02 18.27; C123 -3.62 0.52 18.92; C124 -3.51 1.80 19.47; C125 -2.30 2.46 19.36; C126 -1.26 1.87 18.66; H127 -2.57 -1.01 17.84; H128 -4.52 -0.07 18.99; H129 -4.35 2.26 19.97; H130 -2.16 3.46 19.75; H131 -0.33 2.41 18.50; N132 1.40 -0.32 18.14; C133 2.07 0.71 18.68; C134 3.26 0.55 19.38; C135 3.79 -0.72 19.52; C136 3.09 -1.81 18.99; C137 1.90 -1.56 18.33; H138 1.68 1.70 18.50; H139 3.78 1.42 19.74; H140 4.74 -0.88 20.02; H141 3.43 -2.83 19.08; H142 1.33 -2.38 17.90"}, {"state": "pyridine", "formula": "C₅H₅N", "bader_charges_e": {"N1": -1.24}}, {"state": "the surface without its Sc atom and 3 F", "formula": "Sc₂₉F₈₇", "other_starts_relaxed_by_dft_lie_higher_by_eV": [0.13, 0.51, 0.78], "bonded_neighbours_Å": {"F88": "Sc20 1.85", "F90": "Sc23 2.02, Sc24 2.17", "F111": "Sc27 1.95, Sc17 2.05", "Sc27": "F111 1.95, F102 2.03, F103 2.04, F97 2.08, F108 2.09, F96 2.12", "Sc21": "F63 1.96, F104 2.03, F92 2.07, F105 2.10, F107 2.10, F91 2.10", "Sc28": "F110 1.83, F106 2.11, F83 2.11, F103 2.11, F99 2.13, F104 2.16", "Sc24": "F72 1.96, F108 2.04, F98 2.06, F91 2.09, F97 2.09, F90 2.17", "Sc17": "F51 1.96, F81 2.00, F82 2.02, F80 2.03, F73 2.05, F111 2.05"}, "gap_eV": {"r²SCAN+rVV10": 5.52, "HSE06-D3(BJ)": 7.12}, "dipole_e_Å": 1.14, "positions_Å": "Sc17 3.83 -1.26 11.92; Sc21 11.31 -4.97 15.66; Sc24 7.96 -2.74 15.91; Sc27 4.99 -1.30 15.62; Sc28 2.59 -4.58 16.35; F88 0.06 -0.02 14.17; F90 8.70 -0.74 16.27; F111 3.99 -1.08 13.96"}, {"state": "ScF₃(py)₂", "formula": "ScC₁₀H₁₀N₂F₃", "bonded_neighbours_Å": {"Sc1": "F2 1.87, F4 1.90, F3 1.90, N5 2.31, N16 2.31"}, "bader_charges_e": {"Sc1": 2.13, "F2": -0.75, "F3": -0.77, "F4": -0.77, "N5": -1.33, "N16": -1.34}, "homo_lumo_gap_eV": {"r²SCAN+rVV10": 4.95, "HSE06-D3(BJ)": 5.74}, "positions_Å": "Sc1 11.49 10.22 7.78; F2 11.48 10.93 6.05; F3 10.63 8.54 7.95; F4 12.38 11.32 9.07; N5 9.52 11.17 8.53; C6 8.36 10.53 8.36; C7 7.15 11.08 8.74; C8 7.14 12.34 9.33; C9 8.35 13.00 9.52; C10 9.52 12.37 9.11; H11 8.43 9.55 7.91; H12 6.23 10.53 8.58; H13 6.21 12.80 9.64; H14 8.39 13.97 9.98; H15 10.49 12.83 9.24; N16 13.47 9.04 7.63; C17 14.64 9.62 7.94; C18 15.85 8.97 7.81; C19 15.86 7.66 7.35; C20 14.65 7.05 7.05; C21 13.48 7.77 7.20; H22 14.57 10.64 8.31; H23 16.77 9.48 8.07; H24 16.79 7.12 7.24; H25 14.61 6.03 6.69; H26 12.50 7.35 6.99"}, {"state": "ScF₃", "formula": "ScF₃", "bonded_neighbours_Å": {"Sc1": "F3 1.84, F4 1.84, F2 1.84"}, "bader_charges_e": {"Sc1": 2.16, "F4": -0.72}}]}, "notes_on_the_results": {"doubts": ["In the surface without its Sc atom and 3 F, 3 atoms that lay over 6 Å from the site have moved by over 0.9 Å, so its energy includes a wider rearrangement, and may depend on the cell.", "Against the bulk crystal the vacancy costs 0.81 eV in r²SCAN+rVV10 but 1.38 in HSE06-D3(BJ), so its form may be peculiar to the former."]}, "run_times": ["r²SCAN+rVV10 relaxation in our DFT code, with the learned potential PET-MAD choosing the steps, 19 runs (116 to 142 atoms): 50 to 211 s each on 16 vCPUs (AMD EPYC, AMD EPYC 9755, Intel Xeon).", "r²SCAN+rVV10 single point in our DFT code, with a search for lower electronic states, 19 runs (116 to 142 atoms): 88 to 374 s each on 16 vCPUs (AMD EPYC, Intel Xeon).", "search for low forms with the learned potential PET-MAD and D3(BJ), 7 runs (116 to 142 atoms): 1,905 to 8,216 s each on 16 vCPUs (AMD EPYC, Intel Xeon).", "search for low forms with the learned potential PET-MAD and D3(BJ) (120 atoms): 2,358 s on 32 vCPUs (AMD EPYC).", "rev-vdW-DF2 single point in our DFT code, with a search for lower electronic states, 5 runs (116 to 142 atoms): 53 to 122 s each on 16 vCPUs (AMD EPYC, Intel Xeon).", "RPBE single point in our DFT code, with a search for lower electronic states, 5 runs (116 to 142 atoms): 38 to 118 s each on 16 vCPUs (AMD EPYC, Intel Xeon).", "HSE06-D3(BJ) single point in our DFT code, with a search for lower electronic states, 3 runs (120 to 142 atoms): 23 to 29 s each on one H100.", "ωB97M-V single point in our DFT code, with a search for lower electronic states, 2 runs (116 to 120 atoms): 48 to 54 s each on one H200.", "ωB97M-V single point in our DFT code, with a search for lower electronic states, 2 runs (131 to 142 atoms): 62 to 74 s each on one H100.", "search for a molecule's low forms with the learned potential OrbMol-v2, 3 runs (4 to 26 atoms): 13 to 101 s each on 8 vCPUs (AMD EPYC, Intel Xeon).", "r²SCAN+rVV10 relaxation of a molecule in our DFT code, with the learned potential OrbMol-v2 choosing the steps, 3 runs (4 to 26 atoms): 16 to 208 s each on 16 vCPUs (AMD EPYC).", "r²SCAN+rVV10 single point of a molecule in our DFT code, with a search for lower electronic states, 2 runs (4 to 11 atoms): 37 to 74 s each on 8 vCPUs (AMD EPYC).", "rev-vdW-DF2 single point of a molecule in our DFT code, with a search for lower electronic states, 2 runs (4 to 11 atoms): 20 to 30 s each on 8 vCPUs (AMD EPYC).", "RPBE single point of a molecule in our DFT code, with a search for lower electronic states, 2 runs (4 to 11 atoms): 9 to 16 s each on 8 vCPUs (AMD EPYC).", "HSE06-D3(BJ) single point of a molecule in our DFT code, with a search for lower electronic states, 2 runs (4 to 11 atoms): 24 to 37 s each on 8 vCPUs (AMD EPYC).", "ωB97M-V single point of a molecule in our DFT code, with a search for lower electronic states, 2 runs (4 to 11 atoms): 60 to 92 s each on 8 vCPUs (AMD EPYC).", "HSE06-D3(BJ) single point in our DFT code, with a search for lower electronic states (116 atoms): 19 s on one H200.", "r²SCAN+rVV10 single point of a molecule in our DFT code, with a search for lower electronic states (26 atoms): 255 s on 16 vCPUs (Intel Xeon).", "rev-vdW-DF2 single point of a molecule in our DFT code, with a search for lower electronic states (26 atoms): 92 s on 16 vCPUs (Intel Xeon).", "RPBE single point of a molecule in our DFT code, with a search for lower electronic states (26 atoms): 56 s on 16 vCPUs (Intel Xeon).", "HSE06-D3(BJ) single point of a molecule in our DFT code, with a search for lower electronic states (26 atoms): 218 s on 16 vCPUs (Intel Xeon).", "a run of our DFT code that needed more memory (26 atoms): 266 s on 16 vCPUs (Intel Xeon).", "ωB97M-V single point of a molecule in our DFT code, with a search for lower electronic states (26 atoms): 29 s on one H100.", "HSE06-D3(BJ) single point in our DFT code, with a search for lower electronic states (116 atoms): 559 s on 16 vCPUs (Intel Xeon).", "ωB97M-V single point in our DFT code, with a search for lower electronic states (116 atoms): 2,511 s on 16 vCPUs (Intel Xeon).", "r²SCAN+rVV10 single point of the bulk crystal in our DFT code, with a search for lower electronic states (4 atoms): 5 s on 16 vCPUs (AMD EPYC).", "rev-vdW-DF2 single point of the bulk crystal in our DFT code, with a search for lower electronic states (4 atoms): 4 s on 16 vCPUs (AMD EPYC).", "RPBE single point of the bulk crystal in our DFT code, with a search for lower electronic states (4 atoms): 5 s on 16 vCPUs (AMD EPYC).", "HSE06-D3(BJ) single point of the bulk crystal in our DFT code, with a search for lower electronic states (4 atoms): 13 s on one H200.", "ωB97M-V single point of the bulk crystal in our DFT code, with a search for lower electronic states (4 atoms): 16 s on one H200."]}